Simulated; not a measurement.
{"formula": "Sr3Au2", "space_group": "R-3", "property": "surface energy and work function", "of": {"face": "(1 0 -1 0)", "termination": "Sr2Au, with Au at 0.19 Å beneath it as cut"}, "method": {"name": "r²SCAN on a slab", "program": "dft", "known_error": "In our r²SCAN tests, work functions were 0.2 eV too low on average and up to 0.7 (37 faces of 16 crystals), and five elements' mean surface energies within 21% of measurement; compounds' are untested."}, "notes": ["The surface stress is rough: in our test on one face of a metal, it went from 0.8 to 1.9 N/m with the mesh and the thickness.", "The cut breaks 13.4 Sr–Au (3.20 to 3.65 Å), 5.6 Sr–Sr (3.82 to 4.04 Å) and 1.1 Au–Au (3.18 Å) bonds per nm², for the two new faces together.", "The slab is bare and stoichiometric. A learned potential (PET-OMat) chose its cut and starting positions, from which r²SCAN relaxed it. A reconstruction may have been missed, and no other thickness was tried.", "The values leave out spin–orbit coupling."], "structure": {"cell": {"a": 9.653, "c": 18.552}, "sites": [["Sr", "3a", 0, 0, 0], ["Sr", "6c", 0, 0, 0.2006], ["Sr", "18f", 0.0115, 0.2624, 0.5931], ["Au", "18f", 0.0239, 0.6115, 0.5673]], "relaxed_in": "r²SCAN", "starting_structure": "a measured one from the Crystallography Open Database", "slab": {"atoms": 60, "thickness_A": 11.1, "surface_cell": {"a": 9.65, "b": 18.55, "gamma": 90.0}}}, "values": {"surface_energy_J_per_m2": 0.52, "work_function_eV": 2.68, "tensile_surface_stress_averaged_over_directions_N_per_m": 0.3, "outer_atoms_move_out_from_slab_middle_A": {"Sr": -0.08, "Au": -0.61}}, "ground_state": {"method": "r²SCAN", "program": "dft", "energy_above_hull_meV_per_atom": 0, "magnetic_order": "none"}, "run_times": {"this_property": ["The learned potential PET-OMat, first guess at the structure, which DFT may not use (15 atoms): 8 s on 4 vCPUs (Intel Xeon).", "The learned potential PET-OMat, screening and relaxations of candidate slabs, 3 runs (at most 112 atoms): from 39 s (1 face) to 3.4 min (15 faces) on 16 vCPUs, summing to 4.8 min.", "r²SCAN relaxation in a fixed cell, 3 runs (cell with vacuum): from 69 s (30 atoms, 25 k-points, 4 steps) to 2.5 min (60 atoms, 8 k-points, 4 steps) on 16 vCPUs (AMD EPYC), summing to 5.8 min.", "r²SCAN single point, 5 runs: from 83 s (30 atoms, 49 k-points, cell with vacuum) to 4.2 min (60 atoms, 18 k-points, cell with vacuum) on 16 vCPUs, summing to 11 min.", "r²SCAN single point (15 atoms, 441 k-points): 3.5 min on 4 vCPUs (AMD EPYC).", "Together these used 6.0 vCPU-hours.", "These runs were for 3 cuts of its faces together."]}}